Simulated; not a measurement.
{"formula": "Zn2GeSiN4", "space_group": "P2_1", "property": "second-order optical susceptibility", "method": {"name": "r²SCAN perturbation theory to third order, for the electrons at low frequency with the ions held", "program": "The DFT code, with our own scripts for the figures over directions", "known_error": "In our tests on 17 crystals with gaps over 1.5 eV in r²SCAN, a main entry was typically 15% from the one measured with infrared light and at worst 3 times it, in NaNO₂, and small entries were far rougher."}, "notes": ["The response has local fields but no excitons, and keeps r²SCAN's own gap, which is about 3.2 eV on its k-mesh, though a mesh can miss the band edges.", "d is half of χ⁽²⁾, in Voigt's notation with x, y and z along a, b and c. Symmetry, and Kleinman's at low frequency, gives the entries that aren't listed, and all change sign in the inverted crystal.", "A powder's d is Kurtz and Perry's root mean square over orientations, which ignores phase matching. The largest d is a size, without its sign.", "Miller's ratio is the powder's d over the cube of the mean linear susceptibility.", "The remaining notes are on the crystal's structure and ground state.", "The gap in r²SCAN is typically 20 to 30% too narrow, by our tests."], "values": {"powder_d_pm_per_V": 2.23, "largest_d_with_pump_and_harmonic_polarised_alike_pm_per_V": 3.8, "light_polarised_for_that_d": "along b", "d_pm_per_V": {"d22": 3.8, "d23": -2.3, "d16": -1.76, "d14": 0.61}, "refractive_indices_for_light_polarised": {"at θ = 66° from z and φ = 0° from x": 2.248, "at θ = 24° from z and φ = 180° from x": 2.262, "along b": 2.274}, "miller_ratio_pm_per_V": 0.032}, "structure": {"cell": {"a": 5.343, "b": 5.098, "c": 6.342, "beta": 90.25}, "sites": [["Zn", "2a", 0.0787, 0, 0.3721], ["Zn", "2a", 0.4106, 0.5009, 0.8788], ["Ge", "2a", 0.4245, 0.503, 0.3704], ["Si", "2a", 0.0742, -0.0011, 0.8786], ["N", "2a", 0.0573, 0.3423, 0.9035], ["N", "2a", 0.091, 0.4007, 0.3482], ["N", "2a", 0.3864, 0.8991, 0.8603], ["N", "2a", 0.4361, 0.8653, 0.3879]], "relaxed_in": "r²SCAN", "starting_structure": "a calculated one from the Materials Project"}, "ground_state": {"method": "r²SCAN", "program": "dft", "energy_above_hull_meV_per_atom": 6, "magnetic_order": "none"}, "run_times": {"this_property": ["r²SCAN DFPT Raman tensors and χ⁽²⁾ with their ground state (16 atoms, 3×3×3 k-mesh, 100-point k-mesh for the density and further k-points of its own for the field's response): 3.3 min on 16 vCPUs (AMD EPYC)."]}}